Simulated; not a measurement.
{"material": "amorphous P₀.₉Hf₀.₁O₂.₄₅ on GaN", "family": "amorphous insulators on GaN and silicon carbide", "design": {"channel": "GaN", "host": "P", "guest": "Hf", "share": 0.1, "nitrogen": 0}, "what": "one periodic stack of amorphous P₀.₉Hf₀.₁O₂.₄₅ and GaN(0001), with two interfaces", "formula": "Ga120Hf3H18N120O90P30", "method": "Quenched from the melt with the learned potential PET-MAD, and partly relaxed in r²SCAN with the channel's inner planes held. The barriers use this stack's line-up, HSE06 edges for the channel, and dielectric-dependent PBE0 edges for the vibrating glass. The channel is two mirrored halves, whose backs are capped with hydrogen and face each other across a gap.", "check_against_measurements": {"summary": "Barriers for holes were compared with 18 photoemission values from three groups, mostly of simple oxides on GaN. A change of insulator within one group's values was 0.63 eV off, against 1.03 eV for predicting no change, but among the metal oxides alone it was hardly better than predicting no change. Barriers for electrons failed the same check (1.6 eV off, no better than no change), and oxynitrides, the interface's own dipole and the other properties are unchecked.", "properties": {"barrier for holes": {"bar": "missed, with an error in a change of 0.63 eV, where 0.5 was allowed and predicting no change gives 1.03", "least_change_taken_as_resolved": "0.65 eV"}}, "failed": {"barrier for electrons": "an error in a change of 1.63 eV, against a bar of 0.50 and 1.60 for predicting no change"}}, "known_limit": "Against 12 measured cases on GaN and SiC, ten of this method's conduction edges were within about 0.8 eV, as often high as low. MgO's was about 3 eV too low, and that of an oxide of Al and Ti 1.5 eV too high. So a change in the barrier for electrons between insulators was no better than predicting none.", "caveats": ["By our own rule, a cell is partly crystallised if its cations' strongest Bragg peak is over half a perfect crystal's. Glassy ones have 0.15 to 0.4 of it, and some lie between.", "The hybrid's gaps of these glasses can miss those of real films by about 2 eV either way. Silica's is 9.9 eV against a measured 8.9 (Afanas'ev and Stesmans, 2000), and MgO's barriers on GaN are 2.3 eV for holes and 0.1 for electrons, against a measured 1.2 and 2.8 (Supardan and colleagues, 2019)."], "quench_ps": 13.8, "partly_crystallised": false, "strongest_bragg_peak_of_the_cations": 0.205, "barriers_ev": {"electrons": 4.408, "holes": 1.594}, "r2scan_gap_at_one_k_point_ev": 0.528, "largest_force_left_ev_angstrom": 0.124, "structure_from_learned_potential": {"lattice_angstrom": [[9.567, 5.524, 0.0], [-9.567, 5.524, 0.0], [0.0, 0.0, 48.833]], "sites_fractional": [["Ga", 0.0026, 0.5036, 0.5735], ["Ga", 0.169, 0.8365, 0.571], ["Ga", 0.0053, 0.0148, 0.578], ["Ga", 0.1524, 0.3188, 0.5754], ["Ga", 0.3367, 0.6707, 0.576], ["Ga", 0.3398, 0.1655, 0.5713], ["Ga", 0.4981, 0.4987, 0.5748], ["Ga", 0.666, 0.8344, 0.5741], ["Ga", 0.504, 0.9997, 0.5742], ["Ga", 0.6699, 0.3385, 0.574], ["Ga", 0.8409, 0.6722, 0.5747], ["Ga", 0.8439, 0.1773, 0.5782], ["N", 0.1706, 0.668, 0.5615], ["N", 0.339, 0.9989, 0.5599], ["N", 0.1737, 0.1664, 0.561], ["N", 0.3265, 0.4949, 0.5644], ["N", 0.5002, 0.8316, 0.5601], ["N", 0.5028, 0.3368, 0.5605], ["N", 0.6684, 0.6662, 0.5629], ["N", 0.8337, 0.0039, 0.5634], ["N", 0.6684, 0.1696, 0.5622], ["N", 0.8368, 0.505, 0.5611], ["N", 0.0012, 0.842, 0.561], ["N", 0.0008, 0.3382, 0.5605], ["Ga", 0.1675, 0.6661, 0.5214], ["Ga", 0.3348, 0.9997, 0.5205], ["Ga", 0.1666, 0.1658, 0.5213], ["Ga", 0.3316, 0.499, 0.5226], ["Ga", 0.4998, 0.8331, 0.5211], ["Ga", 0.5009, 0.3342, 0.5209], ["Ga", 0.6673, 0.6668, 0.522], ["Ga", 0.8341, 0.0014, 0.5226], ["Ga", 0.6673, 0.1669, 0.5222], ["Ga", 0.8339, 0.5008, 0.5213], ["Ga", 0.9994, 0.8351, 0.5215], ["Ga", 0.9993, 0.3332, 0.5213], ["N", 0.0, 0.5, 0.5083], ["N", 0.1667, 0.8333, 0.5083], ["N", 0.0, 0.0, 0.5083], ["N", 0.1667, 0.3333, 0.5083], ["N", 0.3333, 0.6667, 0.5083], ["N", 0.3333, 0.1667, 0.5083], ["N", 0.5, 0.5, 0.5083], ["N", 0.6667, 0.8333, 0.5083], ["N", 0.5, 0.0, 0.5083], ["N", 0.6667, 0.3333, 0.5083], ["N", 0.8333, 0.6667, 0.5083], ["N", 0.8333, 0.1667, 0.5083], ["Ga", 0.0, 0.5, 0.4682], ["Ga", 0.1667, 0.8333, 0.4682], ["Ga", 0.0, 0.0, 0.4682], ["Ga", 0.1667, 0.3333, 0.4682], ["Ga", 0.3333, 0.6667, 0.4682], ["Ga", 0.3333, 0.1667, 0.4682], ["Ga", 0.5, 0.5, 0.4682], ["Ga", 0.6667, 0.8333, 0.4682], ["Ga", 0.5, 0.0, 0.4682], ["Ga", 0.6667, 0.3333, 0.4682], ["Ga", 0.8333, 0.6667, 0.4682], ["Ga", 0.8333, 0.1667, 0.4682], ["N", 0.1667, 0.6667, 0.4551], ["N", 0.3333, 1.0, 0.4551], ["N", 0.1667, 0.1667, 0.4551], ["N", 0.3333, 0.5, 0.4551], ["N", 0.5, 0.8333, 0.4551], ["N", 0.5, 0.3333, 0.4551], ["N", 0.6667, 0.6667, 0.4551], ["N", 0.8333, 1.0, 0.4551], ["N", 0.6667, 0.1667, 0.4551], ["N", 0.8333, 0.5, 0.4551], ["N", 0.0, 0.8333, 0.4551], ["N", 1.0, 0.3333, 0.4551], ["Ga", 0.1667, 0.6667, 0.415], ["Ga", 0.3333, 1.0, 0.415], ["Ga", 0.1667, 0.1667, 0.415], ["Ga", 0.3333, 0.5, 0.415], ["Ga", 0.5, 0.8333, 0.415], ["Ga", 0.5, 0.3333, 0.415], ["Ga", 0.6667, 0.6667, 0.415], ["Ga", 0.8333, 1.0, 0.415], ["Ga", 0.6667, 0.1667, 0.415], ["Ga", 0.8333, 0.5, 0.415], ["Ga", 0.0, 0.8333, 0.415], ["Ga", 1.0, 0.3333, 0.415], ["N", 0.0, 0.5, 0.4019], ["N", 0.1667, 0.8333, 0.4019], ["N", 0.0, 0.0, 0.4019], ["N", 0.1667, 0.3333, 0.4019], ["N", 0.3333, 0.6667, 0.4019], ["N", 0.3333, 0.1667, 0.4019], ["N", 0.5, 0.5, 0.4019], ["N", 0.6667, 0.8333, 0.4019], ["N", 0.5, 0.0, 0.4019], ["N", 0.6667, 0.3333, 0.4019], ["N", 0.8333, 0.6667, 0.4019], ["N", 0.8333, 0.1667, 0.4019], ["Ga", 0.0, 0.5, 0.3618], ["Ga", 0.1667, 0.8333, 0.3618], ["Ga", 0.0, 0.0, 0.3618], ["Ga", 0.1667, 0.3333, 0.3618], ["Ga", 0.3333, 0.6667, 0.3618], ["Ga", 0.3333, 0.1667, 0.3618], ["Ga", 0.5, 0.5, 0.3618], ["Ga", 0.6667, 0.8333, 0.3618], ["Ga", 0.5, 0.0, 0.3618], ["Ga", 0.6667, 0.3333, 0.3618], ["Ga", 0.8333, 0.6667, 0.3618], ["Ga", 0.8333, 0.1667, 0.3618], ["N", 0.1667, 0.6667, 0.3487], ["N", 0.3333, 1.0, 0.3487], ["N", 0.1667, 0.1667, 0.3487], ["N", 0.3333, 0.5, 0.3487], ["N", 0.5, 0.8333, 0.3487], ["N", 0.5, 0.3333, 0.3487], ["N", 0.6667, 0.6667, 0.3487], ["N", 0.8333, 1.0, 0.3487], ["N", 0.6667, 0.1667, 0.3487], ["N", 0.8333, 0.5, 0.3487], ["N", 0.0, 0.8333, 0.3487], ["N", 1.0, 0.3333, 0.3487], ["H", 0.3333, 1.0, 0.3278], ["H", 0.1667, 0.1667, 0.3278], ["H", 0.3333, 0.5, 0.3278], ["H", 0.5, 0.8333, 0.3278], ["H", 0.6667, 0.6667, 0.3278], ["H", 0.6667, 0.1667, 0.3278], ["H", 0.8333, 0.5, 0.3278], ["H", 0.0, 0.8333, 0.3278], ["H", 1.0, 0.3333, 0.3278], ["Ga", 0.9984, 0.4961, 0.0015], ["Ga", 0.166, 0.8315, 0.0016], ["Ga", 0.0017, 0.9964, 0.0022], ["Ga", 0.1704, 0.3304, 0.0008], ["Ga", 0.3365, 0.666, 0.0], ["Ga", 0.3318, 0.16, 0.0006], ["Ga", 0.5013, 0.4994, 0.9992], ["Ga", 0.6654, 0.8293, 0.0004], ["Ga", 0.4982, 0.9964, 0.0014], ["Ga", 0.6684, 0.3328, 0.0005], ["Ga", 0.8351, 0.6626, 0.0005], ["Ga", 0.8373, 0.1643, 0.9978], ["N", 0.1679, 0.6638, 0.0121], ["N", 0.3326, 0.9971, 0.0152], ["N", 0.1692, 0.1641, 0.0144], ["N", 0.3343, 0.4978, 0.0131], ["N", 0.501, 0.8316, 0.0139], ["N", 0.4988, 0.3311, 0.0117], ["N", 0.6692, 0.6639, 0.0128], ["N", 0.8315, 0.9961, 0.0126], ["N", 0.6695, 0.165, 0.0121], ["N", 0.8336, 0.4975, 0.0148], ["N", 0.9984, 0.8289, 0.0136], ["N", 0.0019, 0.3309, 0.0128], ["Ga", 0.1673, 0.6663, 0.053], ["Ga", 0.3334, 0.0, 0.0541], ["Ga", 0.1676, 0.1667, 0.0538], ["Ga", 0.3336, 0.4996, 0.0531], ["Ga", 0.5001, 0.8331, 0.0535], ["Ga", 0.4997, 0.3333, 0.0527], ["Ga", 0.6672, 0.6663, 0.053], ["Ga", 0.8325, 0.9997, 0.0529], ["Ga", 0.6677, 0.1667, 0.0528], ["Ga", 0.8333, 0.4999, 0.0539], ["Ga", 0.9996, 0.8325, 0.0536], ["Ga", 0.0, 0.3325, 0.053], ["N", 0.0, 0.5, 0.0663], ["N", 0.1667, 0.8333, 0.0663], ["N", 0.0, 0.0, 0.0663], ["N", 0.1667, 0.3333, 0.0663], ["N", 0.3333, 0.6667, 0.0663], ["N", 0.3333, 0.1667, 0.0663], ["N", 0.5, 0.5, 0.0663], ["N", 0.6667, 0.8333, 0.0663], ["N", 0.5, 0.0, 0.0663], ["N", 0.6667, 0.3333, 0.0663], ["N", 0.8333, 0.6667, 0.0663], ["N", 0.8333, 0.1667, 0.0663], ["Ga", 0.0, 0.5, 0.1064], ["Ga", 0.1667, 0.8333, 0.1064], ["Ga", 0.0, 0.0, 0.1064], ["Ga", 0.1667, 0.3333, 0.1064], ["Ga", 0.3333, 0.6667, 0.1064], ["Ga", 0.3333, 0.1667, 0.1064], ["Ga", 0.5, 0.5, 0.1064], ["Ga", 0.6667, 0.8333, 0.1064], ["Ga", 0.5, 0.0, 0.1064], ["Ga", 0.6667, 0.3333, 0.1064], ["Ga", 0.8333, 0.6667, 0.1064], ["Ga", 0.8333, 0.1667, 0.1064], ["N", 0.1667, 0.6667, 0.1195], ["N", 0.3333, 1.0, 0.1195], ["N", 0.1667, 0.1667, 0.1195], ["N", 0.3333, 0.5, 0.1195], ["N", 0.5, 0.8333, 0.1195], ["N", 0.5, 0.3333, 0.1195], ["N", 0.6667, 0.6667, 0.1195], ["N", 0.8333, 1.0, 0.1195], ["N", 0.6667, 0.1667, 0.1195], ["N", 0.8333, 0.5, 0.1195], ["N", 0.0, 0.8333, 0.1195], ["N", 1.0, 0.3333, 0.1195], ["Ga", 0.1667, 0.6667, 0.1596], ["Ga", 0.3333, 1.0, 0.1596], ["Ga", 0.1667, 0.1667, 0.1596], ["Ga", 0.3333, 0.5, 0.1596], ["Ga", 0.5, 0.8333, 0.1596], ["Ga", 0.5, 0.3333, 0.1596], ["Ga", 0.6667, 0.6667, 0.1596], ["Ga", 0.8333, 1.0, 0.1596], ["Ga", 0.6667, 0.1667, 0.1596], ["Ga", 0.8333, 0.5, 0.1596], ["Ga", 0.0, 0.8333, 0.1596], ["Ga", 1.0, 0.3333, 0.1596], ["N", 0.0, 0.5, 0.1727], ["N", 0.1667, 0.8333, 0.1727], ["N", 0.0, 0.0, 0.1727], ["N", 0.1667, 0.3333, 0.1727], ["N", 0.3333, 0.6667, 0.1727], ["N", 0.3333, 0.1667, 0.1727], ["N", 0.5, 0.5, 0.1727], ["N", 0.6667, 0.8333, 0.1727], ["N", 0.5, 0.0, 0.1727], ["N", 0.6667, 0.3333, 0.1727], ["N", 0.8333, 0.6667, 0.1727], ["N", 0.8333, 0.1667, 0.1727], ["Ga", 0.0, 0.5, 0.2127], ["Ga", 0.1667, 0.8333, 0.2127], ["Ga", 0.0, 0.0, 0.2127], ["Ga", 0.1667, 0.3333, 0.2127], ["Ga", 0.3333, 0.6667, 0.2127], ["Ga", 0.3333, 0.1667, 0.2127], ["Ga", 0.5, 0.5, 0.2127], ["Ga", 0.6667, 0.8333, 0.2127], ["Ga", 0.5, 0.0, 0.2127], ["Ga", 0.6667, 0.3333, 0.2127], ["Ga", 0.8333, 0.6667, 0.2127], ["Ga", 0.8333, 0.1667, 0.2127], ["N", 0.1667, 0.6667, 0.2258], ["N", 0.3333, 1.0, 0.2258], ["N", 0.1667, 0.1667, 0.2258], ["N", 0.3333, 0.5, 0.2258], ["N", 0.5, 0.8333, 0.2258], ["N", 0.5, 0.3333, 0.2258], ["N", 0.6667, 0.6667, 0.2258], ["N", 0.8333, 1.0, 0.2258], ["N", 0.6667, 0.1667, 0.2258], ["N", 0.8333, 0.5, 0.2258], ["N", 0.0, 0.8333, 0.2258], ["N", 1.0, 0.3333, 0.2258], ["H", 0.3333, 1.0, 0.2467], ["H", 0.1667, 0.1667, 0.2467], ["H", 0.3333, 0.5, 0.2467], ["H", 0.5, 0.8333, 0.2467], ["H", 0.6667, 0.6667, 0.2467], ["H", 0.6667, 0.1667, 0.2467], ["H", 0.8333, 0.5, 0.2467], ["H", 0.0, 0.8333, 0.2467], ["H", 1.0, 0.3333, 0.2467], ["P", 0.89, 0.3728, 0.6289], ["O", 0.4436, 0.0468, 0.8016], ["O", 0.7736, 0.5042, 0.7628], ["O", 0.4933, 0.3065, 0.6466], ["O", 0.3014, 0.0491, 0.6535], ["O", 0.5872, 0.483, 0.699], ["O", 0.4586, 0.8348, 0.8201], ["O", 0.6714, 0.4494, 0.8833], ["O", 0.6291, 0.8012, 0.9629], ["O", 0.6705, 0.0481, 0.8136], ["O", 0.9201, 0.8314, 0.9059], ["P", 0.0306, 0.8278, 0.6219], ["O", 0.0304, 0.0503, 0.8755], ["O", 0.5083, 0.5384, 0.9617], ["P", 0.8796, 0.1313, 0.7352], ["O", 0.5209, 0.7718, 0.8732], ["P", 0.5227, 0.9664, 0.8027], ["O", 0.4924, 0.485, 0.6135], ["P", 0.511, 0.8397, 0.623], ["O", 0.1749, 0.2905, 0.9631], ["O", 0.6375, 0.83, 0.6115], ["O", 0.8194, 0.722, 0.7874], ["O", 0.5529, 0.3379, 0.7408], ["Hf", 0.6931, 0.9261, 0.6812], ["O", 0.1581, 0.8341, 0.6086], ["P", 0.3169, 0.9761, 0.9544], ["O", 0.8826, 0.5608, 0.8085], ["O", 0.5237, 0.9221, 0.7709], ["O", 0.5494, 0.497, 0.7787], ["O", 0.0347, 0.1386, 0.9222], ["P", 0.069, 0.3924, 0.6747], ["O", 0.8025, 0.2446, 0.6105], ["P", 0.9202, 0.8827, 0.8785], ["O", 0.9478, 0.5818, 0.8575], ["O", 0.4287, 0.9465, 0.9659], ["P", 0.0649, 0.7453, 0.8601], ["O", 0.7123, 0.3501, 0.704], ["O", 0.3742, 0.7078, 0.6136], ["O", 0.6122, 0.6978, 0.819], ["P", 0.4106, 0.9327, 0.9015], ["O", 0.528, 0.8529, 0.6541], ["O", 0.9947, 0.3292, 0.6448], ["O", 0.8063, 0.9186, 0.809], ["P", 0.0428, 0.1564, 0.9538], ["O", 0.7768, 0.0271, 0.7589], ["O", 0.0429, 0.4639, 0.8234], ["P", 0.607, 0.4118, 0.7693], ["O", 0.6387, 0.2454, 0.9142], ["O", 0.9343, 0.3572, 0.6938], ["O", 0.5129, 0.9715, 0.6116], ["P", 0.3476, 0.1804, 0.6354], ["O", 0.4305, 0.9894, 0.8743], ["Hf", 0.6532, 0.8871, 0.8403], ["O", 0.643, 0.777, 0.7689], ["O", 0.3578, 0.7768, 0.9082], ["P", 0.5008, 0.667, 0.9518], ["O", 0.443, 0.2131, 0.6978], ["P", 0.1597, 0.954, 0.6731], ["O", 0.8628, 0.6455, 0.9624], ["P", 0.586, 0.4435, 0.629], ["O", 0.1207, 0.7339, 0.8302], ["O", 0.3688, 0.22, 0.8147], ["O", 0.5908, 0.2354, 0.8378], ["O", 0.8112, 0.1624, 0.9137], ["P", 0.6726, 0.1366, 0.9283], ["O", 0.8151, 0.3991, 0.6507], ["P", 0.7191, 0.7745, 0.7969], ["O", 0.9942, 0.4981, 0.6113], ["O", 0.8363, 0.009, 0.6541], ["O", 0.0254, 0.1891, 0.6023], ["O", 0.1508, 0.7833, 0.8844], ["P", 0.4134, 0.6787, 0.894], ["O", 0.1016, 0.276, 0.6792], ["P", 0.8393, 0.5024, 0.9535], ["O", 0.67, 0.556, 0.6507], ["O", 0.344, 0.1213, 0.9631], ["O", 0.7863, 0.2091, 0.7299], ["O", 0.2945, 0.5424, 0.8884], ["O", 0.8344, 0.3398, 0.8808], ["O", 0.8479, 0.6451, 0.6904], ["O", 0.6949, 0.3901, 0.9637], ["P", 0.5622, 0.3361, 0.7087], ["O", 0.3849, 0.1501, 0.6075], ["Hf", 0.0306, 0.1422, 0.6447], ["O", 0.0343, 0.0226, 0.9648], ["O", 0.0865, 0.0381, 0.6729], ["P", 0.4945, 0.2088, 0.815], ["O", 0.891, 0.7058, 0.6127], ["O", 0.6758, 0.4195, 0.609], ["O", 0.0578, 0.8223, 0.6529], ["P", 0.6296, 0.8967, 0.7538], ["O", 0.6861, 0.1479, 0.958], ["O", 0.8445, 0.485, 0.9214], ["O", 0.9578, 0.4796, 0.964], ["O", 0.5985, 0.2949, 0.7879], ["P", 0.1004, 0.1877, 0.8923], ["P", 0.0021, 0.5677, 0.8273], ["O", 0.2467, 0.2329, 0.635], ["O", 0.3645, 0.6569, 0.9625], ["P", 0.889, 0.6312, 0.7793], ["P", 0.8513, 0.2069, 0.8823], ["O", 0.0267, 0.7084, 0.7677], ["O", 0.7653, 0.0918, 0.8637], ["O", 0.2495, 0.2746, 0.8917], ["O", 0.987, 0.8293, 0.855], ["O", 0.8526, 0.0384, 0.7104], ["O", 0.0111, 0.2627, 0.8824], ["O", 0.1739, 0.8589, 0.9636], ["O", 0.7886, 0.8619, 0.8655], ["O", 0.5605, 0.9932, 0.9176], ["O", 0.5869, 0.8656, 0.7248], ["O", 0.1962, 0.9044, 0.6973], ["P", 0.71, 0.6148, 0.682], ["P", 0.7782, 0.2553, 0.6997], ["O", 0.697, 0.1284, 0.6825], ["O", 0.0175, 0.2265, 0.7455], ["O", 0.0276, 0.9664, 0.616], ["O", 0.6696, 0.7274, 0.6839], ["O", 0.1697, 0.54, 0.6762], ["P", 0.7395, 0.3873, 0.8978], ["O", 0.5073, 0.6757, 0.9201], ["O", 0.9162, 0.1643, 0.9635], ["O", 0.3275, 0.9771, 0.9222]]}, "structure_after_r2scan": {"lattice_angstrom": [[9.567, 5.524, 0.0], [-9.567, 5.524, 0.0], [0.0, 0.0, 48.833]], "sites_fractional": [["Ga", 0.0023, 0.5045, 0.5735], ["Ga", 0.1674, 0.8369, 0.5711], ["Ga", 0.0013, 0.0122, 0.5775], ["Ga", 0.1498, 0.3186, 0.5755], ["Ga", 0.3354, 0.6704, 0.5757], ["Ga", 0.3381, 0.1657, 0.5713], ["Ga", 0.4961, 0.4977, 0.5745], ["Ga", 0.6642, 0.8342, 0.5741], ["Ga", 0.5028, 0.9994, 0.5739], ["Ga", 0.6699, 0.3371, 0.575], ["Ga", 0.8384, 0.671, 0.5748], ["Ga", 0.8443, 0.1789, 0.5784], ["N", 0.1698, 0.6691, 0.5614], ["N", 0.3374, 0.9992, 0.56], ["N", 0.1708, 0.1658, 0.5613], ["N", 0.3249, 0.4947, 0.5641], ["N", 0.4989, 0.8313, 0.5599], ["N", 0.5023, 0.336, 0.5606], ["N", 0.6667, 0.666, 0.5629], ["N", 0.8316, 0.0032, 0.5631], ["N", 0.6671, 0.1686, 0.562], ["N", 0.8352, 0.5041, 0.5614], ["N", 0.9991, 0.8408, 0.5608], ["N", 0.0, 0.3393, 0.5603], ["Ga", 0.1674, 0.6663, 0.5214], ["Ga", 0.3347, 0.9997, 0.5206], ["Ga", 0.1663, 0.166, 0.5214], ["Ga", 0.3311, 0.4989, 0.5226], ["Ga", 0.4997, 0.8332, 0.521], ["Ga", 0.5012, 0.3342, 0.5211], ["Ga", 0.6672, 0.6669, 0.5221], ["Ga", 0.8335, 0.0013, 0.5226], ["Ga", 0.6672, 0.167, 0.5222], ["Ga", 0.8334, 0.5005, 0.5216], ["Ga", 0.9991, 0.8349, 0.5215], ["Ga", 0.9992, 0.3334, 0.5212], ["N", 0.0, 0.5, 0.5083], ["N", 0.1667, 0.8333, 0.5083], ["N", 0.0, 0.0, 0.5083], ["N", 0.1667, 0.3333, 0.5083], ["N", 0.3333, 0.6667, 0.5083], ["N", 0.3333, 0.1667, 0.5083], ["N", 0.5, 0.5, 0.5083], ["N", 0.6667, 0.8333, 0.5083], ["N", 0.5, 0.0, 0.5083], ["N", 0.6667, 0.3333, 0.5083], ["N", 0.8333, 0.6667, 0.5083], ["N", 0.8333, 0.1667, 0.5083], ["Ga", 0.0, 0.5, 0.4682], ["Ga", 0.1667, 0.8333, 0.4682], ["Ga", 0.0, 0.0, 0.4682], ["Ga", 0.1667, 0.3333, 0.4682], ["Ga", 0.3333, 0.6667, 0.4682], ["Ga", 0.3333, 0.1667, 0.4682], ["Ga", 0.5, 0.5, 0.4682], ["Ga", 0.6667, 0.8333, 0.4682], ["Ga", 0.5, 0.0, 0.4682], ["Ga", 0.6667, 0.3333, 0.4682], ["Ga", 0.8333, 0.6667, 0.4682], ["Ga", 0.8333, 0.1667, 0.4682], ["N", 0.1667, 0.6667, 0.4551], ["N", 0.3333, 1.0, 0.4551], ["N", 0.1667, 0.1667, 0.4551], ["N", 0.3333, 0.5, 0.4551], ["N", 0.5, 0.8333, 0.4551], ["N", 0.5, 0.3333, 0.4551], ["N", 0.6667, 0.6667, 0.4551], ["N", 0.8333, 1.0, 0.4551], ["N", 0.6667, 0.1667, 0.4551], ["N", 0.8333, 0.5, 0.4551], ["N", 0.0, 0.8333, 0.4551], ["N", 1.0, 0.3333, 0.4551], ["Ga", 0.1667, 0.6667, 0.415], ["Ga", 0.3333, 1.0, 0.415], ["Ga", 0.1667, 0.1667, 0.415], ["Ga", 0.3333, 0.5, 0.415], ["Ga", 0.5, 0.8333, 0.415], ["Ga", 0.5, 0.3333, 0.415], ["Ga", 0.6667, 0.6667, 0.415], ["Ga", 0.8333, 1.0, 0.415], ["Ga", 0.6667, 0.1667, 0.415], ["Ga", 0.8333, 0.5, 0.415], ["Ga", 0.0, 0.8333, 0.415], ["Ga", 1.0, 0.3333, 0.415], ["N", 0.0, 0.5, 0.4019], ["N", 0.1667, 0.8333, 0.4019], ["N", 0.0, 0.0, 0.4019], ["N", 0.1667, 0.3333, 0.4019], ["N", 0.3333, 0.6667, 0.4019], ["N", 0.3333, 0.1667, 0.4019], ["N", 0.5, 0.5, 0.4019], ["N", 0.6667, 0.8333, 0.4019], ["N", 0.5, 0.0, 0.4019], ["N", 0.6667, 0.3333, 0.4019], ["N", 0.8333, 0.6667, 0.4019], ["N", 0.8333, 0.1667, 0.4019], ["Ga", 0.0, 0.5, 0.3618], ["Ga", 0.1667, 0.8333, 0.3618], ["Ga", 0.0, 0.0, 0.3618], ["Ga", 0.1667, 0.3333, 0.3618], ["Ga", 0.3333, 0.6667, 0.3618], ["Ga", 0.3333, 0.1667, 0.3618], ["Ga", 0.5, 0.5, 0.3618], ["Ga", 0.6667, 0.8333, 0.3618], ["Ga", 0.5, 0.0, 0.3618], ["Ga", 0.6667, 0.3333, 0.3618], ["Ga", 0.8333, 0.6667, 0.3618], ["Ga", 0.8333, 0.1667, 0.3618], ["N", 0.1667, 0.6667, 0.3487], ["N", 0.3333, 1.0, 0.3487], ["N", 0.1667, 0.1667, 0.3487], ["N", 0.3333, 0.5, 0.3487], ["N", 0.5, 0.8333, 0.3487], ["N", 0.5, 0.3333, 0.3487], ["N", 0.6667, 0.6667, 0.3487], ["N", 0.8333, 1.0, 0.3487], ["N", 0.6667, 0.1667, 0.3487], ["N", 0.8333, 0.5, 0.3487], ["N", 0.0, 0.8333, 0.3487], ["N", 1.0, 0.3333, 0.3487], ["H", 0.3333, 1.0, 0.3278], ["H", 0.1667, 0.1667, 0.3278], ["H", 0.3333, 0.5, 0.3278], ["H", 0.5, 0.8333, 0.3278], ["H", 0.6667, 0.6667, 0.3278], ["H", 0.6667, 0.1667, 0.3278], ["H", 0.8333, 0.5, 0.3278], ["H", 0.0, 0.8333, 0.3278], ["H", 1.0, 0.3333, 0.3278], ["Ga", 0.9968, 0.4976, 0.0009], ["Ga", 0.1656, 0.8333, 0.0011], ["Ga", 0.0013, 0.9988, 0.0013], ["Ga", 0.169, 0.3321, 0.0007], ["Ga", 0.3352, 0.6669, 0.9998], ["Ga", 0.3321, 0.1621, 0.0006], ["Ga", 0.5009, 0.5006, 0.9989], ["Ga", 0.6641, 0.8303, 0.9999], ["Ga", 0.4975, 0.9978, 0.0011], ["Ga", 0.6682, 0.3351, 0.9997], ["Ga", 0.8351, 0.6658, 0.0006], ["Ga", 0.8354, 0.1654, 0.9983], ["N", 0.1669, 0.6653, 0.0119], ["N", 0.3322, 0.9983, 0.0151], ["N", 0.1688, 0.1659, 0.014], ["N", 0.3337, 0.4988, 0.013], ["N", 0.5001, 0.8329, 0.0136], ["N", 0.4989, 0.3327, 0.0118], ["N", 0.6683, 0.6654, 0.0127], ["N", 0.8307, 0.9965, 0.0126], ["N", 0.6684, 0.1669, 0.0121], ["N", 0.8332, 0.4997, 0.0147], ["N", 0.9993, 0.8324, 0.0134], ["N", 0.0008, 0.3329, 0.0127], ["Ga", 0.167, 0.6665, 0.0529], ["Ga", 0.3333, 0.0001, 0.054], ["Ga", 0.1675, 0.1668, 0.0536], ["Ga", 0.3334, 0.4997, 0.053], ["Ga", 0.5001, 0.8334, 0.0533], ["Ga", 0.4998, 0.3336, 0.0526], ["Ga", 0.667, 0.6665, 0.0529], ["Ga", 0.8324, 0.9994, 0.0529], ["Ga", 0.6673, 0.167, 0.0528], ["Ga", 0.8332, 0.5001, 0.0538], ["Ga", 0.9997, 0.8331, 0.0535], ["Ga", 1.0, 0.3331, 0.0529], ["N", 0.0, 0.5, 0.0663], ["N", 0.1667, 0.8333, 0.0663], ["N", 0.0, 0.0, 0.0663], ["N", 0.1667, 0.3333, 0.0663], ["N", 0.3333, 0.6667, 0.0663], ["N", 0.3333, 0.1667, 0.0663], ["N", 0.5, 0.5, 0.0663], ["N", 0.6667, 0.8333, 0.0663], ["N", 0.5, 0.0, 0.0663], ["N", 0.6667, 0.3333, 0.0663], ["N", 0.8333, 0.6667, 0.0663], ["N", 0.8333, 0.1667, 0.0663], ["Ga", 0.0, 0.5, 0.1064], ["Ga", 0.1667, 0.8333, 0.1064], ["Ga", 0.0, 0.0, 0.1064], ["Ga", 0.1667, 0.3333, 0.1064], ["Ga", 0.3333, 0.6667, 0.1064], ["Ga", 0.3333, 0.1667, 0.1064], ["Ga", 0.5, 0.5, 0.1064], ["Ga", 0.6667, 0.8333, 0.1064], ["Ga", 0.5, 0.0, 0.1064], ["Ga", 0.6667, 0.3333, 0.1064], ["Ga", 0.8333, 0.6667, 0.1064], ["Ga", 0.8333, 0.1667, 0.1064], ["N", 0.1667, 0.6667, 0.1195], ["N", 0.3333, 1.0, 0.1195], ["N", 0.1667, 0.1667, 0.1195], ["N", 0.3333, 0.5, 0.1195], ["N", 0.5, 0.8333, 0.1195], ["N", 0.5, 0.3333, 0.1195], ["N", 0.6667, 0.6667, 0.1195], ["N", 0.8333, 1.0, 0.1195], ["N", 0.6667, 0.1667, 0.1195], ["N", 0.8333, 0.5, 0.1195], ["N", 0.0, 0.8333, 0.1195], ["N", 1.0, 0.3333, 0.1195], ["Ga", 0.1667, 0.6667, 0.1596], ["Ga", 0.3333, 1.0, 0.1596], ["Ga", 0.1667, 0.1667, 0.1596], ["Ga", 0.3333, 0.5, 0.1596], ["Ga", 0.5, 0.8333, 0.1596], ["Ga", 0.5, 0.3333, 0.1596], ["Ga", 0.6667, 0.6667, 0.1596], ["Ga", 0.8333, 1.0, 0.1596], ["Ga", 0.6667, 0.1667, 0.1596], ["Ga", 0.8333, 0.5, 0.1596], ["Ga", 0.0, 0.8333, 0.1596], ["Ga", 1.0, 0.3333, 0.1596], ["N", 0.0, 0.5, 0.1727], ["N", 0.1667, 0.8333, 0.1727], ["N", 0.0, 0.0, 0.1727], ["N", 0.1667, 0.3333, 0.1727], ["N", 0.3333, 0.6667, 0.1727], ["N", 0.3333, 0.1667, 0.1727], ["N", 0.5, 0.5, 0.1727], ["N", 0.6667, 0.8333, 0.1727], ["N", 0.5, 0.0, 0.1727], ["N", 0.6667, 0.3333, 0.1727], ["N", 0.8333, 0.6667, 0.1727], ["N", 0.8333, 0.1667, 0.1727], ["Ga", 0.0, 0.5, 0.2127], ["Ga", 0.1667, 0.8333, 0.2127], ["Ga", 0.0, 0.0, 0.2127], ["Ga", 0.1667, 0.3333, 0.2127], ["Ga", 0.3333, 0.6667, 0.2127], ["Ga", 0.3333, 0.1667, 0.2127], ["Ga", 0.5, 0.5, 0.2127], ["Ga", 0.6667, 0.8333, 0.2127], ["Ga", 0.5, 0.0, 0.2127], ["Ga", 0.6667, 0.3333, 0.2127], ["Ga", 0.8333, 0.6667, 0.2127], ["Ga", 0.8333, 0.1667, 0.2127], ["N", 0.1667, 0.6667, 0.2258], ["N", 0.3333, 1.0, 0.2258], ["N", 0.1667, 0.1667, 0.2258], ["N", 0.3333, 0.5, 0.2258], ["N", 0.5, 0.8333, 0.2258], ["N", 0.5, 0.3333, 0.2258], ["N", 0.6667, 0.6667, 0.2258], ["N", 0.8333, 1.0, 0.2258], ["N", 0.6667, 0.1667, 0.2258], ["N", 0.8333, 0.5, 0.2258], ["N", 0.0, 0.8333, 0.2258], ["N", 1.0, 0.3333, 0.2258], ["H", 0.3333, 1.0, 0.2467], ["H", 0.1667, 0.1667, 0.2467], ["H", 0.3333, 0.5, 0.2467], ["H", 0.5, 0.8333, 0.2467], ["H", 0.6667, 0.6667, 0.2467], ["H", 0.6667, 0.1667, 0.2467], ["H", 0.8333, 0.5, 0.2467], ["H", 0.0, 0.8333, 0.2467], ["H", 1.0, 0.3333, 0.2467], ["P", 0.8883, 0.3837, 0.6286], ["O", 0.4325, 0.0474, 0.8074], ["O", 0.7492, 0.4932, 0.7661], ["O", 0.4832, 0.3098, 0.6466], ["O", 0.2928, 0.0527, 0.6539], ["O", 0.5791, 0.4844, 0.6991], ["O", 0.4662, 0.841, 0.8216], ["O", 0.6641, 0.4682, 0.8838], ["O", 0.625, 0.8006, 0.9624], ["O", 0.6698, 0.0639, 0.8162], ["O", 0.954, 0.8708, 0.9045], ["P", 0.0265, 0.8292, 0.6222], ["O", 0.0468, 0.09, 0.8741], ["O", 0.503, 0.5376, 0.9615], ["P", 0.8732, 0.1275, 0.7367], ["O", 0.5412, 0.795, 0.8754], ["P", 0.5211, 0.9774, 0.8059], ["O", 0.4806, 0.4851, 0.6131], ["P", 0.508, 0.841, 0.6229], ["O", 0.1625, 0.2958, 0.9628], ["O", 0.6347, 0.8315, 0.6114], ["O", 0.7986, 0.7265, 0.783], ["O", 0.5331, 0.3423, 0.7414], ["Hf", 0.6812, 0.9285, 0.6824], ["O", 0.1549, 0.8388, 0.6085], ["P", 0.3174, 0.9816, 0.9542], ["O", 0.8577, 0.5818, 0.8118], ["O", 0.5208, 0.9447, 0.7733], ["O", 0.5279, 0.4988, 0.7794], ["O", 0.0245, 0.1495, 0.9218], ["P", 0.0548, 0.3899, 0.675], ["O", 0.7986, 0.2624, 0.6086], ["P", 0.9484, 0.9202, 0.8771], ["O", 0.9359, 0.6144, 0.86], ["O", 0.4301, 0.9526, 0.9653], ["P", 0.0752, 0.7676, 0.8598], ["O", 0.7036, 0.3509, 0.707], ["O", 0.3718, 0.7097, 0.6131], ["O", 0.6149, 0.7012, 0.8216], ["P", 0.4151, 0.9455, 0.9014], ["O", 0.5215, 0.8536, 0.654], ["O", 0.9799, 0.3261, 0.645], ["O", 0.7972, 0.924, 0.8077], ["P", 0.0322, 0.1603, 0.9535], ["O", 0.7681, 0.0246, 0.7601], ["O", 0.9873, 0.4534, 0.8274], ["P", 0.5804, 0.4082, 0.7709], ["O", 0.6323, 0.2628, 0.9137], ["O", 0.9213, 0.3586, 0.6939], ["O", 0.5111, 0.973, 0.6112], ["P", 0.338, 0.183, 0.6357], ["O", 0.4352, 0.0022, 0.8741], ["Hf", 0.6646, 0.9041, 0.8413], ["O", 0.6138, 0.7779, 0.7717], ["O", 0.3684, 0.7918, 0.9089], ["P", 0.4956, 0.6662, 0.9516], ["O", 0.4382, 0.2154, 0.6976], ["P", 0.1518, 0.956, 0.6735], ["O", 0.8659, 0.6587, 0.9625], ["P", 0.5757, 0.4474, 0.6291], ["O", 0.1104, 0.7315, 0.8299], ["O", 0.3478, 0.2123, 0.821], ["O", 0.5936, 0.2578, 0.8384], ["O", 0.8145, 0.194, 0.9147], ["P", 0.6715, 0.1587, 0.9282], ["O", 0.814, 0.4146, 0.6497], ["P", 0.7047, 0.7763, 0.7974], ["O", 0.0011, 0.5052, 0.6114], ["O", 0.8228, 0.0101, 0.6549], ["O", 0.0135, 0.1885, 0.6023], ["O", 0.1672, 0.7958, 0.8829], ["P", 0.4211, 0.6946, 0.8932], ["O", 0.086, 0.2726, 0.6797], ["P", 0.8375, 0.5143, 0.9535], ["O", 0.6554, 0.561, 0.6508], ["O", 0.3418, 0.1255, 0.9632], ["O", 0.7857, 0.2123, 0.7319], ["O", 0.302, 0.5674, 0.8837], ["O", 0.8287, 0.3595, 0.8802], ["O", 0.8387, 0.6493, 0.6895], ["O", 0.692, 0.4064, 0.964], ["P", 0.5524, 0.3381, 0.7097], ["O", 0.3751, 0.1513, 0.6078], ["Hf", 0.0179, 0.1402, 0.6452], ["O", 0.0291, 0.028, 0.9638], ["O", 0.0751, 0.0366, 0.6727], ["P", 0.479, 0.2126, 0.8187], ["O", 0.8886, 0.7054, 0.6127], ["O", 0.6669, 0.4263, 0.609], ["O", 0.0539, 0.8243, 0.6531], ["P", 0.6148, 0.9034, 0.7559], ["O", 0.6807, 0.1693, 0.958], ["O", 0.84, 0.5006, 0.9214], ["O", 0.9534, 0.486, 0.9634], ["O", 0.5572, 0.2828, 0.7882], ["P", 0.1048, 0.2177, 0.8935], ["P", 0.9718, 0.5748, 0.83], ["O", 0.235, 0.2331, 0.6347], ["O", 0.3602, 0.6577, 0.9623], ["P", 0.8652, 0.6288, 0.7804], ["P", 0.8547, 0.2324, 0.883], ["O", 0.0024, 0.6929, 0.7684], ["O", 0.7744, 0.1111, 0.8655], ["O", 0.2527, 0.3074, 0.8964], ["O", 0.0251, 0.8757, 0.8541], ["O", 0.841, 0.0363, 0.7115], ["O", 0.0159, 0.2935, 0.8838], ["O", 0.1746, 0.8626, 0.9631], ["O", 0.8129, 0.8877, 0.8642], ["O", 0.5667, 0.0135, 0.9171], ["O", 0.5706, 0.8727, 0.727], ["O", 0.1899, 0.9091, 0.6978], ["P", 0.6991, 0.6179, 0.6823], ["P", 0.769, 0.2559, 0.7023], ["O", 0.6848, 0.1302, 0.6849], ["O", 0.0125, 0.2163, 0.747], ["O", 0.0196, 0.9658, 0.616], ["O", 0.6586, 0.7304, 0.6847], ["O", 0.1569, 0.537, 0.6752], ["P", 0.733, 0.4053, 0.8976], ["O", 0.4984, 0.6693, 0.92], ["O", 0.9018, 0.1609, 0.9633], ["O", 0.329, 0.9868, 0.9221]]}, "definitions": "The barrier for holes is the channel's valence edge less the insulator's, and that for electrons is the insulator's conduction edge less the channel's. By our own rule, the glass's valence edge passes over one filled level for every 20 anions, which in oxides usually puts it 0.2 to 0.7 eV under the highest, and with nitrogen can put it further. Its conduction edge passes over up to as many empty levels that are spread over fewer than ten atoms.", "run_times": ["r²SCAN and HSE06 on the channel's crystal (4 atoms): 11 s on 16 vCPUs (Intel Xeon).", "melt, quench and vibrations of the glass with PET-MAD, 6 runs (107 atoms): 2,508 to 2,619 s each on 4 vCPUs (AMD EPYC).", "r²SCAN relaxation of the glass in the DFT code, 6 runs (107 atoms): 429 to 899 s each on 16 vCPUs (AMD EPYC, Intel Xeon).", "levels of the glass in the DFT code, once with HSE06 and twice with dielectric-dependent PBE0, 6 runs (107 atoms): 278 to 500 s each on 16 vCPUs (AMD EPYC, Intel Xeon).", "melt and quench of the insulator on the channel with PET-MAD, 10 runs (291 atoms): 682 to 1,903 s each on 16 vCPUs (AMD EPYC, Intel Xeon).", "r²SCAN relaxation of the stack in the DFT code, 10 runs (381 atoms): 729 to 1,370 s each on 16 vCPUs (AMD EPYC, Intel Xeon)."]}